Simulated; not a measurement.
{"formula": "KZnAuTe2", "space_group": "Cmme", "property": "Mössbauer parameters", "of": {"nucleus": "197Au"}, "method": {"name": "r²SCAN+rVV10", "program": "dft", "known_error": "Those of linear gold(I) were 11 to 38% too small, and those of square-planar gold(III) up to 1.9 mm/s off, most of all where the measured one is near zero."}, "notes": ["Spin–orbit coupling is left out, which can move the gradients at and beside Au and Te. In our tests it moved some heavy elements' by next to nothing, and Bi's in Bi₂Se₃ by over half.", "The remaining notes are on the crystal's structure and ground state.", "The gap in r²SCAN+rVV10 is typically 20 to 30% too narrow, by our tests."], "values": {"sites": {"Au": {"isomer_shift_mm_per_s": null, "quadrupole_splitting_mm_per_s": -4.66, "Vzz_1e21_V_per_m2": -41.2, "asymmetry": 0.64, "Vzz_axis": "towards a neighbouring Te"}}}, "structure": {"cell": {"a": 6.15, "b": 14.351, "c": 7.111}, "sites": [["K", "4g", 0, 0.25, 0.2574], ["Zn", "4a", 0.25, 0, 0], ["Au", "4d", 0, 0, 0.5], ["Te", "8m", 0, 0.1111, 0.7881]], "relaxed_in": "r²SCAN+rVV10", "starting_structure": "a calculated one from the Alexandria database"}, "ground_state": {"method": "r²SCAN+rVV10", "program": "dft", "energy_above_hull_meV_per_atom": 66, "magnetic_order": "none"}, "notes_on_the_results": {"notes": ["The parameters are for atoms at rest. Velocities are for the γ ray of 77.3 keV. The splitting has the sign of eQVzz, for the ground level's tabulated quadrupole moment Q of +547 mb (Stone, IAEA, INDC(NDS)-0833, 2021).", "At Au the isomer shift comes out as +2.02 mm/s.", "By Löwdin's projections in the DFT code, Au's d orbitals hold 9.79 electrons, and dxy + dx²−y² − (dxz + dyz)/2 − dz² is +0.15, with z along the axis of Vzz. These counts move charge from anions to cations, so they compare only between sites with like neighbours, and to about 0.03 electron. A positive imbalance makes Vzz more positive, but uneven p orbitals, which aren't counted, often outweigh it.", "The isomer shift is against a source in Pt, from the density at the nucleus by a straight line that is fitted to the measured shifts of 12 sites. It misses those by nearly a fifth of their range, so the shift isn't given as a value."]}, "run_times": {"this_property": ["r²SCAN+rVV10 single point with electric field gradients (10 atoms, 144 k-points): 15 s on 4 vCPUs (Intel Xeon).", "r²SCAN+rVV10 single point (10 atoms, 144 k-points): 51 s on 4 vCPUs (Intel Xeon).", "Together these used 4.4 vCPU-minutes."]}}